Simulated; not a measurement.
{"formula": "Co2ZrSn", "space_group": "P6_3/mmc", "property": "orbital make-up of the electronic states", "method": {"name": "r²SCAN, with Löwdin's projections of the states", "program": "our DFT code", "known_error": "In our tests on 61 crystals, our DFT code and VASP agreed within 0.05 eV on a centre and 1 point on a share nine times in ten, but another choice of orbitals often changes a share by 10 to 60% of itself, and typically moves a centre by 0.1 eV, or by 0.3 for an early metal's d and 0.7 for a metal's p."}, "notes": ["Our DFT code projects the states on free atoms' orbitals, made orthogonal by Löwdin's method, and our own script averages over energy, so counts and shares are approximate.", "A shell's centre is the mean energy of the middle 80% of its filled states, over all its element's atoms, and its marks are the means around their 10% and 90% points. Its count includes its share of the bonds, so a formally empty shell has one too.", "Energies are from the Fermi level, and states are counted down to −12 eV, or −17 for Zr 4d, Sn 5s and Sn 5p. A shell may have gaps between its marks, so its centre is a mean and needn't be a level. Weight in a distant band can pull a mark far out, and the centre too.", "Densities of states are of both spins, and are converged to about 5%, except beside narrow peaks and in dips. Those at the Fermi level are averaged over about 0.1 eV, so beside a steep edge they take in its tail.", "The rest of the states lies in shells that aren't named, such as most elements' outer s, or in no orbital, as between the atoms. Most metals' empty p shells aren't projected on, so their neighbours' counts and shares take in part of that weight.", "These states are calculated without spin–orbit coupling, which would split Sn 5p.", "The remaining notes are on the crystal's structure and ground state.", "r²SCAN puts the magnetic metals Cr, Fe and Co too low in energy beside many of their compounds, so one that has been made can seem unstable, most of all where that element is among its competing phases.", "r²SCAN can give a metal moments that are too large, or that the real one lacks, and can choose the wrong order."], "caution": "The crystal's structure or ground state is in some doubt; see the notes after the results.", "structure": {"cell": {"a": 4.297, "c": 8.122}, "sites": [["Co", "4f", "1/3", "2/3", 0.6042], ["Zr", "2c", "1/3", "2/3", 0.25], ["Sn", "2a", 0, 0, 0]], "relaxed_in": "r²SCAN", "starting_structure": "a calculated one from the Open Quantum Materials Database"}, "values": {"filled_shells": {"Co 3d": {"electrons_per_atom": 7.8, "centre_eV": -2.29, "lower_mark_eV": -3.8, "upper_mark_eV": -1.0}, "Zr 4d": {"electrons_per_atom": 3.2, "centre_eV": -2.29, "lower_mark_eV": -5.4, "upper_mark_eV": -0.6}, "Sn 5s": {"electrons_per_atom": 1.4, "centre_eV": -8.35, "lower_mark_eV": -9.5, "upper_mark_eV": -4.1}, "Sn 5p": {"electrons_per_atom": 3.1, "centre_eV": -3.42, "lower_mark_eV": -5.5, "upper_mark_eV": -0.9}}, "states_at_the_fermi_level_per_eV_per_atom": 0.48, "mean_states_per_eV_per_atom_in_ranges_from_the_fermi_level": {"−1.5 to 0 eV": 1.01, "−0.3 to 0 eV": 0.56, "0 to 0.3 eV": 0.41, "0 to 1.5 eV": 0.59}, "shares_at_the_fermi_level_percent": {"Co 3d": 54, "Zr 4d": 26, "Sn 5p": 13, "the rest": 7}, "states_at_the_fermi_level_per_eV_per_atom_of_its_element": {"Co 3d": 0.52, "Zr 4d": 0.5, "Sn 5s": 0.007, "Sn 5p": 0.25}}, "ground_state": {"method": "r²SCAN", "program": "our DFT code", "energy_above_hull_meV_per_atom": 85, "magnetic_order": "antiferromagnetic"}, "notes_on_the_results": {"notes": ["Within 1.5 eV of the Fermi level the density of states, per eV and atom and averaged over about 0.1 eV, is highest (1.95) at −1.40 eV. Within 1.5 eV of the Fermi level it is lowest (0.30) at +0.40 eV.", "The remaining notes are on the crystal's structure and ground state.", "The crystal lies 85 meV per atom above another structure of this formula, a measured one (COD 1524615) in space group Fm-3m.", "In its magnetic order, a distortion strains the crystal by up to 0.2%, which is averaged out in the structure that is given."]}, "run_times": {"this_property": ["Our DFT code, r²SCAN single point with density of states (16 atoms, 200 k-points, 1,080-point k-mesh for the density of states, spin-polarised): 1.9 min on 16 vCPUs (Intel Xeon)."]}}